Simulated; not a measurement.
{"formula": "Ba2ScInTe5", "space_group": "Cmc2_1", "property": "Bader charges", "method": {"name": "r²SCAN+rVV10, with Bader's analysis of the density", "program": "our DFT code", "known_error": "In our tests on over 100 crystals, our DFT code's and VASP's mean charges of an element differed by 0.01 e in the median, and by about 0.3 e at most, in perchlorates, where our DFT code's match a calculation with all the electrons."}, "notes": ["Sites are numbered by element in the order of the structure's list, and are given only where an element's atoms differ by 0.05 e or more.", "A Bader charge is not an oxidation state: in a salt it's usually smaller, and in an alloy it also counts how the atoms share the space.", "Our own script averages the atoms' charges, and gives any maximum of the density on a bond between two like atoms of a non-metal or metalloid to those atoms.", "The values leave out spin–orbit coupling.", "The remaining notes are on the crystal's structure and ground state.", "Without spin–orbit coupling, a narrow gap in r²SCAN+rVV10 of a compound of Sb, Te, Hg or Tl can be too wide as well as too narrow.", "With spin–orbit coupling a gap in r²SCAN+rVV10 is usually too narrow, so it needn't be nearer the real one than the gap without."], "values": {"mean_charges_e": {"Ba": 1.41, "Sc": 1.71, "In": 0.79, "Te": -1.07}, "charges_of_unlike_sites_e": {"Te1": -0.74, "Te2": -1.23, "Te3": -1.13, "Te4": -1.26, "Te5": -0.96}, "mean_basin_volumes_Å3": {"Ba": 28.5, "Sc": 12.5, "In": 23.1, "Te": 44.8}}, "structure": {"cell": {"a": 4.477, "b": 20.053, "c": 14.099}, "sites": [["Ba", "4a", 0, 0.1203, 0], ["Ba", "4a", 0, 0.1328, 0.3715], ["Sc", "4a", 0, 0.2104, 0.6654], ["In", "4a", 0, 0.443, 0.2494], ["Te", "4a", 0, 0.0533, 0.6306], ["Te", "4a", 0, 0.2915, 0.031], ["Te", "4a", 0, 0.3071, 0.3124], ["Te", "4a", 0, 0.3516, 0.6831], ["Te", "4a", 0, 0.4955, 0.9216]], "relaxed_in": "r²SCAN+rVV10", "starting_structure": "a calculated one from the Alexandria database"}, "ground_state": {"method": "r²SCAN+rVV10", "program": "our DFT code", "energy_above_hull_meV_per_atom": 5, "magnetic_order": "none"}, "run_times": {"this_property": ["Our DFT code, r²SCAN+rVV10 single point with Bader charges (18 atoms, 81 k-points): 37 s on 16 vCPUs (AMD EPYC)."]}}